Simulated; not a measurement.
{"formula": "Ni4B3", "space_group": "Pnma", "property": "relaxed structure and ground state", "method": {"name": "optB88-vdW", "program": "VASP 6.6.1", "in_general": "The crystal is relaxed with density functional theory in VASP, a plane-wave PAW code, using optB88-vdW, a nonlocal van der Waals functional, with spin. DFT starts from a learned potential's guess (PET-MAD or PET-OMat) where that lies near the starting structure, and from the starting structure too where the guess goes far. A few collinear magnetic orders are tried wherever a moment survives, and the relaxation keeps the starting symmetry unless such an order lowers it. All this is at 0 K, for perfectly ordered crystals, without zero-point energy, spin–orbit coupling or a Hubbard U. VASP gives the energies, forces and stresses, and our own optimiser moves the atoms and the cell, with the stress corrected for the finite cutoff."}, "values": {"volume_Å3_per_atom": 8.47, "density_g_per_cm3": 7.48, "formation_energy_eV_per_atom": -0.234, "band_gap_eV": 0.0, "magnetic_order": "none"}, "structure": {"cell": {"a": 11.988, "b": 3, "c": 6.598}, "sites": [["Ni", "4c", 0.0503, 0.25, 0.2518], ["Ni", "4c", 0.1238, 0.25, 0.674], ["Ni", "4c", 0.3001, 0.25, 0.8849], ["Ni", "4c", 0.3506, 0.25, 0.4959], ["B", "4c", 0.0246, 0.25, 0.9397], ["B", "4c", 0.2431, 0.25, 0.1879], ["B", "4c", 0.4617, 0.25, 0.9789]], "relaxed_in": "optB88-vdW", "starting_structure": "a measured one from the Crystallography Open Database", "before_relaxation": {"space_group": "Pnma", "cell": {"a": 11.954, "b": 2.982, "c": 6.568}, "sites": [["Ni", "4c", 0.0503, 0.25, 0.249], ["Ni", "4c", 0.1244, 0.25, 0.6675], ["Ni", "4c", 0.2998, 0.25, 0.8788], ["Ni", "4c", 0.3516, 0.25, 0.4912], ["B", "4c", 0.0315, 0.25, 0.9328], ["B", "4c", 0.2435, 0.25, 0.1792], ["B", "4c", 0.4644, 0.25, 0.9815]]}}, "measured": ["Measured at an unlisted temperature: a = 11.954 Å, b = 2.982 Å and c = 6.568 Å (Acta Chemica Scandinavica, 1967; COD 1510943). The relaxed volume is 1.4% larger. In the measured cell, the relaxed fractional coordinates put every atom within 0.10 Å of its measured place. One B atom's 2 nearest B in the measured crystal lie at a mean of 1.89 Å, and in the relaxed one the same atoms lie at a mean of 1.80 Å. Either the calculation or the measurement may be at fault, since published coordinates are often much less sure than the cell."], "notes_on_the_results": {"notes": ["Relaxed Ni₄B₃: space group Pnma, 28 atoms in the primitive cell, 8.47 Å³ per atom, 7.48 g/cm³", "Neighbours: Ni1 has 7 B at 2.07 to 2.35 Å and 6 Ni (2 at 2.50, 2 at 2.55 and 2 at 2.62 Å). Ni2 has 6 B (1 at 2.12, 3 at 2.19 and 2 at 2.23 Å) and 7 Ni (1 at 2.53, 2 at 2.59 and 4 at 2.62 Å). Ni3 has 4 B (1 at 2.03, 2 at 2.05 and 1 at 2.11 Å) and 8 Ni at 2.46 to 2.64 Å. Ni4 has 6 B at 2.13 to 2.41 Å and 7 Ni at 2.46 to 2.64 Å. B1 and B3 have 2 B at 1.78 to 1.80 Å (113 to 115° apart) and 7 Ni at 2.03 to 2.23 Å. B2 has 9 Ni at 2.05 to 2.41 Å.", "Formation energy: −0.234 eV per atom, from ferromagnetic fcc Ni (space group Fm-3m) and α-rhombohedral B (space group R-3m).", "Magnetism: no moments. No lower state came from starting with parallel or opposed spins.", "Band gap (optB88-vdW): none, so it is a metal. The density of states at the Fermi level, averaged over about 0.1 eV, is 0.41 per eV per atom."]}, "run_times": {"this_calculation": ["The learned potential PET-OMat, first guess at the structure, which DFT may not use (28 atoms): 8 s on 4 vCPUs (Intel Xeon).", "VASP, optB88-vdW single point, 12 runs: from 2.2 min (28 atoms, 96 k-points, light settings) to 30 min (56 atoms, 72 k-points, spin-polarised, light settings) on 32 vCPUs, summing to 92 min.", "The learned potential PET-OMat, finite-difference Hessian to precondition DFT's relaxation (28 atoms): 9 s on 4 vCPUs (Intel Xeon).", "VASP, optB88-vdW relaxation (28 atoms, 84 k-points, 5 steps): 11 min on 32 vCPUs (AMD EPYC).", "VASP, optB88-vdW single point with band energies (28 atoms, 198 k-points, bands at 128 k-points): 12 min on 32 vCPUs (AMD EPYC).", "Together these used 61 vCPU-hours."]}}